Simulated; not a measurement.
{"formula": "Y6MnSn2", "space_group": "P-62m", "property": "magnetocrystalline anisotropy and orbital moments", "method": {"name": "r²SCAN with spin–orbit coupling, in the projected form, by second variation, summed by tetrahedra", "program": "dft", "known_error": "On 20 ferromagnetic metals in our tests, given their measured structures and orders, it had the measured easy direction for 16 and the anisotropy constant within a factor of two for 10, but another order can reverse its sign. r²SCAN has no unique form for spins that can tilt. On 60 random magnets with small cells, in the DFT code but with smearing, older PAW data and coarser k-meshes, the spin–orbit part in its multicollinear form, which we trust less, differed from the projected form's by a median of 21%, and had the other sign for 6. In the projected form, second variation came within 10% of self-consistent runs for 56 of the 58 of those that had both."}, "notes": ["The anisotropy is for 0 K, and includes the dipolar energy. We haven't tested the orbital moments against measurements.", "An element's sites are numbered as they come in the structure.", "The remaining notes are on the crystal's structure and ground state.", "r²SCAN can give a metal moments that are too large, or that the real one lacks, and can choose the wrong order."], "structure": {"cell": {"a": 8.294, "c": 4.327}, "sites": [["Y", "3f", 0.407, 0, 0], ["Y", "3g", 0.7523, 0, 0.5], ["Mn", "1a", 0, 0, 0], ["Sn", "2d", "1/3", "2/3", 0.5]], "relaxed_in": "r²SCAN", "starting_structure": "a calculated one from the Alexandria database"}, "values": {"anisotropy_constant_MJ_per_m3": 0.081, "anisotropy_energy_meV_per_magnetic_atom": 0.13, "easy_axis": "c", "direction_is_clear_of_the_k_point_error": true, "orbital_moments_μB": {"spins along c": {"Y1": -0.014, "Y2": -0.008, "Mn": 0.001, "Sn": 0.001}, "spins along a": {"Y1": -0.006, "Y2": -0.01, "Mn": -0.002, "Sn": 0.003}}}, "ground_state": {"method": "r²SCAN", "program": "dft", "energy_above_hull_meV_per_atom": 15, "magnetic_order": "ferrimagnetic"}, "notes_on_the_results": {"notes": ["Spin–orbit coupling is added to the collinear state by second variation. In r²SCAN the spin moments within atomic spheres are Y1 0.32, Y2 0.28, Mn −3.99, Sn −0.05 μB. The magnetic atoms are taken to be those of Mn.", "The easy axis is c. Spins at right angles to it, along a, cost 0.130 meV per magnetic atom more, so K = 0.081 MJ/m³, to within about 0.007 from the k-points and how they are summed.", "In meV per magnetic atom, the energy along a less that along c is made of +0.095 from spin–orbit coupling in second variation with smearing, +0.017 from removing the smearing and +0.018 from the dipolar fields between the atoms (without a sample's shape). Half the change in each element's spin–orbit energy is Y −0.003, Mn −0.029, Sn +0.125. That splits what two elements cause together equally between them, and would add up to the first part if second order were exact.", "Orbital moments are means over a site's atoms, projected on orthogonalised (Löwdin) atomic orbitals, in second variation, and positive where parallel to the atom's spin.", "The dipolar part is summed over the spin density of the run without spin–orbit coupling. It leaves out each atom's field on itself, taking an atom to be all the points that lie nearest to it. With touching spheres as the atoms, it would be +0.013 meV per magnetic atom, in place of +0.018.", "In its projected form, r²SCAN sees the spin density only along the direction that is being tested, so a tilt of the spins away from that direction has no exchange field.", "The finest k-mesh has 1,800 points. The directions' energies are summed on it by tetrahedra, which have no smearing but converge more slowly with the k-mesh. The density, the spin and orbital moments and the elements' shares have a Gaussian smearing of 0.1 eV. The PAW data and the cutoff, of 528 eV, are the defaults of the DFT code."]}, "run_times": {"this_property": ["r²SCAN single point (9 atoms, 225 k-points, spin-polarised): 40 s on 4 vCPUs (Intel Xeon).", "NumPy and SciPy, dipolar sum over the spin density: 7 s on 4 vCPUs (Intel Xeon).", "r²SCAN single point with force-theorem magnetic anisotropy, continued from the converged state (9 atoms, 225 k-points, 1,800-point k-mesh for the non-self-consistent bands, spin-polarised): 3.8 min on 4 vCPUs (Intel Xeon).", "Together these used 18 vCPU-minutes."]}}